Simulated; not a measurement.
{"formula": "Ta3CoAl2N", "space_group": "Fd-3m", "property": "relaxed structure and formation energy", "method": {"name": "r²SCAN", "program": "dft", "known_error": "On magnetic metals in our tests, it missed measured formation enthalpies by 0.08 eV per atom and volumes by 2% on average. Its competing phases and elements may have used any of our builds. Put on one zero, their energies agreed within 0.13 meV per atom in nine of ten, but about one magnetic run in fifty ended in another state."}, "notes": ["A learned potential took the relaxation's first steps, and DFT finished it. No distortion of lower symmetry was looked for, except any that an order of spins or orbitals brings, so the crystal may be unstable against one.", "The values with spin–orbit coupling rest on a further run, with no atom moved and the spins started along c. All the others leave it out.", "The hull is built from a list of measured and predicted phases of these elements, in the same method. Most of those were relaxed by a learned potential and then loosely by DFT, which in a few left the potential's cell as it was.", "In our tests the cohesive energies of 22 transition metals missed by 0.4 eV per atom on average, and a compound carries its elements' errors in proportion.", "The states at the Fermi level are averaged over about 0.1 eV.", "Our list of phases has no other structure of this formula, so none was compared.", "r²SCAN can give a metal moments that are too large, or that the real one lacks, and can choose the wrong order."], "values": {"formation_energy_eV_per_atom": -0.742, "energy_above_hull_meV_per_atom": 0, "cohesive_energy_eV_per_atom": 6.54, "band_gap_eV": 0.0, "states_at_fermi_level_per_eV_per_atom": 0.47, "unenhanced_sommerfeld_coefficient_mJ_per_K2_per_mol_of_atoms": 1.1, "density_g_per_cm3": 11.77, "volume_Å3_per_atom": 13.5, "magnetic_order": "antiferromagnetic", "kind_of_order_is_decided_in_this_method": true, "net_moment_μB_per_formula_unit": 0.0, "formation_energy_with_spin_orbit_eV_per_atom": -0.743, "band_gap_with_spin_orbit_eV": 0.0, "states_at_fermi_level_with_spin_orbit_per_eV_per_atom": 0.48, "dimensions_of_bonding": 3, "is_polar": false, "nearest_neighbours_Å": {"Ta–N": 2.16, "Co–Al": 2.48}, "neighbours": {"Ta": "2 N at 2.16 Å (140° apart), 4 Al (2 at 2.74 and 2 at 2.94 Å), 2 Co at 2.94 Å and 8 Ta (4 at 3.03 and 4 at 3.08 Å)", "Co": "6 Al at 2.48 Å and 6 Ta at 2.94 Å [icosahedron]", "Al": "3 Co at 2.48 Å, 3 Al at 2.66 Å and 6 Ta (3 at 2.74 and 3 at 2.94 Å) [icosahedron]", "N": "6 Ta at 2.16 Å [NTa₆ octahedron]"}, "lowest_mixture_of_other_formulas": [{"formula": "Ta2CoAl3", "space_group": "P6_3/mmc", "share_of_atoms": 0.462, "formation_energy_eV_per_atom": -0.436, "structure_is_from": "OQMD"}, {"formula": "Ta2N", "space_group": "P-31m", "share_of_atoms": 0.363, "formation_energy_eV_per_atom": -1.035, "structure_is_from": "the Materials Project"}, {"formula": "Co2TaAl", "space_group": "Fm-3m", "share_of_atoms": 0.132, "formation_energy_eV_per_atom": -0.5, "structure_is_from": "the Materials Project"}, {"formula": "AlN", "space_group": "P6_3mc", "share_of_atoms": 0.044, "formation_energy_eV_per_atom": -1.631, "structure_is_from": "the Materials Project"}], "energy_above_that_mixture_meV_per_atom": -27}, "structure": {"origin_choice": 2, "cell": {"a": 11.476}, "sites": [["Ta", "48f", 0.4353, 0.125, 0.125], ["Co", "16c", 0, 0, 0], ["Al", "32e", 0.2071, 0.2071, 0.2071], ["N", "16d", 0.5, 0.5, 0.5]], "relaxed_in": "r²SCAN", "before_relaxation": {"source": "a guess, made by putting other elements into another crystal's structure, and relaxing or resizing it with learned potentials", "space_group": "Fd-3m", "origin_choice": 2, "cell": {"a": 11.457}, "sites": [["Ta", "48f", 0.436, 0.125, 0.125], ["Co", "16c", 0, 0, 0], ["Al", "32e", 0.2065, 0.2065, 0.2065], ["N", "16d", 0.5, 0.5, 0.5]]}}, "notes_on_the_results": {"notes": ["The formation energy is relative to bcc Ta, ferromagnetic fcc Co (lower in r²SCAN than its usual form), fcc Al and N₂ molecules.", "The relaxed crystal is itself among the listed phases, one built by analogy with a form of Ta₃CoAl₂C."]}, "run_times": {"relaxation_and_ground_state": ["The learned potential PET-OMat, first guess at the structure, which DFT may not use (28 atoms): 11 s on 4 vCPUs (AMD EPYC).", "r²SCAN single point, 4 runs (28 atoms): from 13 s (5×5×5 k-mesh, light settings) to 26 s (6×6×6 k-mesh) on 4 vCPUs (Intel Xeon), summing to 73 s.", "r²SCAN single point, 12 runs (spin-polarised): from 8 s (28 atoms, 5×5×5 k-mesh, light settings) to 3.2 min (56 atoms, 64 k-points, light settings) on 16 vCPUs, summing to 8.8 min.", "r²SCAN relaxation, 3 runs: from 10 s (28 atoms, 5×5×5 k-mesh, 5 steps) to 1.9 min (56 atoms, 64 k-points, spin-polarised, 5 steps) on 16 vCPUs (AMD EPYC), summing to 2.3 min.", "r²SCAN single point with band energies (56 atoms, 108 k-points, bands at 39 k-points, spin-polarised): 2.5 min on 16 vCPUs (AMD EPYC).", "r²SCAN single point with density of states (56 atoms, 32 k-points, 256-point k-mesh for the density of states, spin-polarised): 96 s on 16 vCPUs (AMD EPYC).", "r²SCAN+SOC single point with density of states (56 atoms, 32 k-points, 256-point k-mesh for the density of states): 3.6 min on 16 vCPUs (AMD EPYC).", "Together these used 5.1 vCPU-hours."]}}